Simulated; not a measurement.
{"formula": "MgZnO2", "space_group": "P3m1", "property": "band gap under pressure", "method": {"name": "r²SCAN, from cells of slightly less and more volume with the shape and atoms relaxed, at 0 K", "program": "dft", "known_error": "In our tests of r²SCAN on nine mostly stiff crystals without moments, the gap's dE/d ln V was on average 1.0 eV from the measured one and its dE/dP 7 meV per GPa, though a soft crystal's error per GPa can be many times that."}, "notes": ["The remaining notes are on the crystal's structure and ground state.", "The gap of an oxide of Zn, Cd, In or tetravalent Sn in r²SCAN is often half the real one."], "values": {"gap_slope_with_pressure_meV_per_GPa": 19.2, "gap_slope_with_log_volume_eV": -2.61, "least_direct_gap_slope_with_log_volume_eV": -2.61, "hydrostatic_bulk_modulus_GPa": 136}, "structure": {"cell": {"a": 3.261, "c": 5.128}, "sites": [["Mg", "1a", 0, 0, 0], ["Zn", "1b", "1/3", "2/3", 0.4939], ["O", "1a", 0, 0, 0.6131], ["O", "1b", "1/3", "2/3", 0.1078]], "relaxed_in": "r²SCAN", "starting_structure": "a calculated one from the Materials Project"}, "ground_state": {"method": "r²SCAN", "program": "dft", "energy_above_hull_meV_per_atom": 53, "band_gap_eV": 2.31, "magnetic_order": "none"}, "notes_on_the_results": {"notes": ["With 2% less and more volume (steps of 0.02 in ln V), and the shape and atoms relaxed, the pressure changes by +2.83 and −2.61 GPa, which is a bulk modulus of 136 GPa. Each 1% of volume changes a by 0.28% and c by 0.43%.", "The r²SCAN gap changes by +52 meV when squeezed and by −52 meV when stretched, so dE/d ln V is −2.61 eV and dE/dP is 19.2 meV per GPa.", "The gap stays direct, so the least direct gap has nearly the same slope."]}, "run_times": {"this_property": ["r²SCAN relaxation in a fixed cell, 7 runs (4 atoms, 972 k-points): from 7 s (2 steps) to 16 s (4 steps) on 4 vCPUs, summing to 72 s.", "r²SCAN single point with band energies, 3 runs (4 atoms, 240 k-points, bands at 70 k-points): 5 s each on 4 vCPUs (AMD EPYC), summing to 15 s.", "Together these used 5.8 vCPU-minutes."]}}